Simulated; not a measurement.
{"formula": "ScNi2B2", "space_group": "C2/c", "property": "relaxed structure and formation energy", "method": {"name": "r²SCAN", "program": "dft", "known_error": "On alloys and other crystals with few anions or none in our tests, it missed measured formation enthalpies by 0.05 eV per atom and volumes by 1.5% on average. Its competing phases and elements may have used any of our builds. Put on one zero, their energies agreed within 0.13 meV per atom in nine of ten, but about one magnetic run in fifty ended in another state."}, "notes": ["A learned potential took the relaxation's first steps, and DFT finished it. No distortion of lower symmetry was looked for, except any that an order of spins or orbitals brings, so the crystal may be unstable against one.", "The hull is built from a list of measured and predicted phases of these elements, in the same method. Most of those were relaxed by a learned potential and then loosely by DFT, which in a few left the potential's cell as it was.", "In our tests the cohesive energies of 22 transition metals missed by 0.4 eV per atom on average, and a compound carries its elements' errors in proportion.", "The states at the Fermi level are averaged over about 0.1 eV.", "The formation energy is relative to hcp Sc (ferromagnetic in r²SCAN, unlike the real metal; the moments lower that metal by about 40 meV per Sc atom), ferromagnetic fcc Ni and α-rhombohedral B."], "structure": {"cell": {"a": 8.219, "b": 4.852, "c": 6.836, "beta": 126.27}, "sites": [["Sc", "4e", 0, 0.1324, 0.25], ["Ni", "8f", 0.179, 0.3461, 0.7978], ["B", "8f", 0.1, 0.4189, 0.0177]], "relaxed_in": "r²SCAN", "before_relaxation": {"source": "a guess, made by putting other elements into another crystal's structure, and relaxing or resizing it with learned potentials", "space_group": "C2/c", "cell": {"a": 8.256, "b": 4.819, "c": 6.859, "beta": 125.94}, "sites": [["Sc", "4e", 0, 0.1303, 0.25], ["Ni", "8f", 0.1782, 0.3468, 0.7973], ["B", "8f", 0.0997, 0.4173, 0.0182]]}}, "values": {"formation_energy_eV_per_atom": -0.578, "energy_above_hull_meV_per_atom": 50, "cohesive_energy_eV_per_atom": 5.72, "band_gap_eV": 0.0, "states_at_fermi_level_per_eV_per_atom": 0.53, "unenhanced_sommerfeld_coefficient_mJ_per_K2_per_mol_of_atoms": 1.26, "density_g_per_cm3": 5.56, "volume_Å3_per_atom": 10.99, "magnetic_order": "none", "dimensions_of_bonding": 3, "is_polar": false, "nearest_neighbours_Å": {"B–B": 1.71, "Ni–B": 1.96, "Sc–B": 2.58}, "neighbours": {"Sc": "8 B at 2.58 to 3.07 Å, 10 Ni at 2.66 to 3.28 Å and 4 Sc (2 at 3.64 and 2 at 3.65 Å)", "Ni": "4 B at 1.96 to 2.04 Å, 2 Ni at 2.46 and 2.61 Å and 4 Sc (1 at 2.66, 2 at 2.85 and 1 at 2.97 Å) [2 more Ni at 2.93 Å]", "B": "1 B at 1.71 Å, 4 Ni at 1.96 to 2.04 Å and 4 Sc at 2.58 to 3.07 Å"}, "lowest_mixture_of_other_formulas": [{"formula": "Sc3Ni20B6", "space_group": "Fm-3m", "share_of_atoms": 0.58, "formation_energy_eV_per_atom": -0.429, "structure_is_from": "the Materials Project"}, {"formula": "ScB2", "space_group": "P6/mmm", "share_of_atoms": 0.42, "formation_energy_eV_per_atom": -0.903, "structure_is_from": "the Materials Project"}], "energy_above_that_mixture_meV_per_atom": 50}, "notes_on_the_results": {"notes": ["Another structure of this formula, one from Alexandria in space group I4/mmm, lies 33 meV per atom below the crystal. That structure has a formation energy of −0.611 eV per atom and 10.1 Å³ per atom, and is listed with 5 atoms in its primitive cell. On its own mesh of k-points, that structure's gap is zero in r²SCAN.", "The relaxed crystal is itself among the listed phases, one built by analogy with a form of YNi₂B₂.", "No lower state came from starting with parallel or opposed spins."]}, "run_times": {"relaxation_and_ground_state": ["The learned potential PET-OMat, first guess at the structure, which DFT may not use (10 atoms): 10 s on 4 vCPUs (Intel Xeon).", "r²SCAN single point, 2 runs (10 atoms): 15 s (300 k-points, light settings) and 20 s (84 k-points, spin-polarised) on 4 vCPUs (Intel Xeon).", "r²SCAN single point, 9 runs: from 4 s (10 atoms, 300 k-points, spin-polarised, light settings) to 31 s (20 atoms, 150 k-points, spin-polarised, light settings) on 16 vCPUs, summing to 98 s.", "r²SCAN relaxation (10 atoms, 384 k-points, 7 steps): 18 s on 16 vCPUs (Intel Xeon).", "r²SCAN single point with band energies (10 atoms, 384 k-points, bands at 534 k-points): 8 s on 16 vCPUs (AMD EPYC).", "Together these used 36 vCPU-minutes."]}}